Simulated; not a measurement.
{"formula": "PbMnInCl5", "space_group": "C2/c", "property": "altermagnetism and spin splitting", "method": {"name": "r²SCAN+U+rVV10 (U = 1.7 eV on Mn)", "program": "dft", "known_error": "Its classing of a given order agreed with a second analysis for all 137 antiferromagnets in our tests, so it is as sure as the calculated order and structure."}, "notes": ["These values belong to the calculated collinear order, which may well not be the real one, and another order would have others.", "The values leave out spin–orbit coupling.", "The remaining notes are on the crystal's structure and ground state.", "In our tests on five chlorides and bromides, the gap in r²SCAN with a U was up to 1.5 eV too narrow.", "With spin–orbit coupling a gap in r²SCAN+U+rVV10 is usually too narrow, so it needn't be nearer the real one than the gap without.", "r²SCAN+U+rVV10 can choose the wrong magnetic order, or give one to a crystal that really has none."], "values": {"is_altermagnet": false, "largest_spin_moment_within_a_sphere_μB": 4.34}, "structure": {"cell": {"a": 8.903, "b": 12.341, "c": 9.708, "beta": 112.6}, "sites": [["Pb", "4a", 0, 0, 0], ["Mn", "4e", 0, 0.3194, 0.25], ["In", "4e", 0, 0.6516, 0.25], ["Cl", "4e", 0, 0.8867, 0.25], ["Cl", "8f", 0.1337, 0.2085, 0.1324], ["Cl", "8f", 0.1743, 0.4242, 0.4549]], "relaxed_in": "r²SCAN+U+rVV10 (U = 1.7 eV on Mn)", "starting_structure": "a calculated one from the Alexandria database"}, "ground_state": {"method": "r²SCAN+U+rVV10", "program": "dft", "energy_above_hull_meV_per_atom": 95, "magnetic_order": "antiferromagnetic"}, "notes_on_the_results": {"notes": ["In the calculated order, spins are opposed in all of the Mn–Mn pairs at 5.45 Å and in all at 6.59 Å. The real crystal's pattern can be another.", "It isn't an altermagnet, since an inversion takes one spin's atoms to the other's, which makes the two spins' bands the same at every k-point. None of the orders that were searched is one."]}}